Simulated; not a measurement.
{"formula": "MgIrPtIn", "space_group": "F-43m", "property": "orbital make-up of the electronic states", "method": {"name": "r²SCAN, with Löwdin's projections of the states", "program": "our DFT code", "known_error": "In our tests on 61 crystals, our DFT code and VASP agreed within 0.05 eV on a centre and 1 point on a share nine times in ten, but another choice of orbitals often changes a share by 10 to 60% of itself, and typically moves a centre by 0.1 eV, or by 0.3 for an early metal's d and 0.7 for a metal's p."}, "notes": ["Our DFT code projects the states on free atoms' orbitals, made orthogonal by Löwdin's method, and our own script averages over energy, so counts and shares are approximate.", "A shell's centre is the mean energy of the middle 80% of its filled states, over all its element's atoms, and its marks are the means around their 10% and 90% points. Its count includes its share of the bonds, so a formally empty shell has one too.", "Energies are from the Fermi level, and states are counted down to −12 eV, or −17 for In 5s and In 5p. A shell may have gaps between its marks, so its centre is a mean and needn't be a level. Weight in a distant band can pull a mark far out, and the centre too.", "Densities of states are of both spins, and are converged to about 5%, except beside narrow peaks and in dips. Those at the Fermi level are averaged over about 0.1 eV, so beside a steep edge they take in its tail.", "The rest of the states lies in shells that aren't named, such as most elements' outer s, or in no orbital, as between the atoms. Most metals' empty p shells aren't projected on, so their neighbours' counts and shares take in part of that weight.", "These states are calculated without spin–orbit coupling, which would split In 5p, Ir 5d and Pt 5d."], "values": {"filled_shells": {"Ir 5d": {"electrons_per_atom": 8.4, "centre_eV": -2.61, "lower_mark_eV": -4.8, "upper_mark_eV": -1.4}, "Pt 5d": {"electrons_per_atom": 9.2, "centre_eV": -3.75, "lower_mark_eV": -5.3, "upper_mark_eV": -2.0}, "In 5s": {"electrons_per_atom": 1.2, "centre_eV": -7.22, "lower_mark_eV": -9.3, "upper_mark_eV": -2.8}, "In 5p": {"electrons_per_atom": 2.5, "centre_eV": -4.38, "lower_mark_eV": -7.1, "upper_mark_eV": -1.4}}, "states_at_the_fermi_level_per_eV_per_atom": 0.47, "mean_states_per_eV_per_atom_in_ranges_from_the_fermi_level": {"−1.5 to 0 eV": 0.3, "−0.3 to 0 eV": 0.3, "0 to 0.3 eV": 0.51, "0 to 1.5 eV": 0.38}, "shares_at_the_fermi_level_percent": {"Ir 5d": 39, "Pt 5d": 26, "In 5p": 16, "In 5s": 2, "the rest": 17}, "states_at_the_fermi_level_per_eV_per_atom_of_its_element": {"Ir 5d": 0.74, "Pt 5d": 0.48, "In 5s": 0.035, "In 5p": 0.3}}, "structure": {"cell": {"a": 6.366}, "sites": [["Mg", "4a", 0, 0, 0], ["Ir", "4c", 0.25, 0.25, 0.25], ["Pt", "4d", 0.75, 0.75, 0.75], ["In", "4b", 0.5, 0.5, 0.5]], "relaxed_in": "r²SCAN", "starting_structure": "a calculated one from the Alexandria database"}, "ground_state": {"method": "r²SCAN", "program": "our DFT code", "energy_above_hull_meV_per_atom": 75, "magnetic_order": "none"}, "notes_on_the_results": {"notes": ["Within 1.5 eV of the Fermi level the density of states, per eV and atom and averaged over about 0.1 eV, is highest (0.58) at the lower end of that range. Within 1.5 eV of the Fermi level it is lowest (0.15) at −0.40 eV."]}, "run_times": {"this_property": ["Our DFT code, r²SCAN single point with density of states (4 atoms, 10×10×10 k-mesh, 18×18×18 k-mesh for the density of states): 14 s on 4 vCPUs (AMD EPYC)."]}}